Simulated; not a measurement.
{"material": "amorphous Ga₀.₆Al₀.₄O₁.₅ on 4H-SiC", "family": "amorphous insulators on GaN and silicon carbide", "design": {"channel": "4H-SiC", "host": "Ga", "guest": "Al", "share": 0.4, "nitrogen": 0}, "what": "one cell of amorphous Ga₀.₆Al₀.₄O₁.₅", "formula": "Al20Ga30O75", "method": "Quenched from the melt with the learned potential PET-MAD, which also gave the vibrations, and relaxed with its cell in r²SCAN (our DFT code). The gap with vibrations is from one snapshot, so its difference from the gap at rest is noisy. A gap is at Γ. It passes over one filled level for every 20 anions, and up to as many empty ones that are spread over fewer than ten atoms. The optical permittivity is from r²SCAN in VASP.", "check_against_measurements": {"summary": "Barriers for holes were compared with 18 photoemission values from three groups, mostly of simple oxides on GaN. A change of insulator within one group's values was 0.63 eV off, against 1.03 eV for predicting no change, but among the metal oxides alone it was hardly better than predicting no change. Barriers for electrons failed the same check (1.6 eV off, no better than no change), and oxynitrides, the interface's own dipole and the other properties are unchecked.", "properties": {"barrier for holes": {"bar": "missed, with an error in a change of 0.63 eV, where 0.5 was allowed and predicting no change gives 1.03", "least_change_taken_as_resolved": "0.65 eV"}}, "failed": {"barrier for electrons": "an error in a change of 1.63 eV, against a bar of 0.50 and 1.60 for predicting no change"}}, "known_limit": "Against 12 measured cases on GaN and SiC, ten of this method's conduction edges were within about 0.8 eV, as often high as low. MgO's was about 3 eV too low, and that of an oxide of Al and Ti 1.5 eV too high. So a change in the barrier for electrons between insulators was no better than predicting none.", "caveats": ["By our own rule, a cell is partly crystallised if its cations' strongest Bragg peak is over half a perfect crystal's. Glassy ones have 0.15 to 0.4 of it, and some lie between.", "The hybrid's gaps of these glasses can miss those of real films by about 2 eV either way. Silica's is 9.9 eV against a measured 8.9 (Afanas'ev and Stesmans, 2000), and MgO's barriers on GaN are 2.3 eV for holes and 0.1 for electrons, against a measured 1.2 and 2.8 (Supardan and colleagues, 2019)."], "quench_ps": 14.7, "partly_crystallised": false, "density_g_cm3": 4.282, "optical_permittivity_zz": 3.125, "gap_ev": {"r2scan": 3.093, "hse06": 4.254, "dielectric_dependent_pbe0": 5.708, "dielectric_dependent_pbe0_with_vibrations": 5.411}, "cations": {"Al": {"anions_around": 4.55, "median_bond_angstrom": 1.805}, "Ga": {"anions_around": 4.3, "median_bond_angstrom": 1.876}}, "largest_force_left_ev_angstrom": 0.045, "structure_from_learned_potential": {"lattice_angstrom": [[11.381, 0.0, 0.0], [0.0, 11.381, 0.0], [0.0, 0.0, 11.381]], "sites_fractional": [["O", 0.8979, 0.5694, 0.025], ["O", 0.5636, 0.4298, 0.8142], ["O", 0.0964, 0.403, 0.9792], ["O", 0.7159, 0.138, 0.8694], ["Al", 0.4248, 0.5841, 0.992], ["O", 0.678, 0.5267, 0.1492], ["Al", 0.484, 0.3315, 0.9048], ["O", 0.7384, 0.6426, 0.4069], ["Al", 0.7801, 0.2245, 0.9828], ["O", 0.7103, 0.7846, 0.0573], ["O", 0.9235, 0.8236, 0.4266], ["O", 0.3155, 0.044, 0.1107], ["Ga", 0.3409, 0.8903, 0.7559], ["O", 0.4821, 0.8086, 0.723], ["Al", 0.4384, 0.6316, 0.3822], ["O", 0.9217, 0.1699, 0.9443], ["Al", 0.5924, 0.7006, 0.7923], ["Al", 0.3123, 0.1987, 0.7929], ["Al", 0.2317, 0.9906, 0.2316], ["Al", 0.1103, 0.204, 0.6652], ["Ga", 0.2262, 0.6916, 0.1883], ["Ga", 0.972, 0.0112, 0.9473], ["Ga", 0.0444, 0.7405, 0.5148], ["Ga", 0.2196, 0.9678, 0.4977], ["O", 0.1009, 0.7006, 0.9213], ["Al", 0.4126, 0.3362, 0.1249], ["Ga", 0.2463, 0.9998, 0.9667], ["O", 0.0294, 0.2602, 0.1404], ["Al", 0.5084, 0.3532, 0.407], ["O", 0.9045, 0.5121, 0.2825], ["O", 0.7324, 0.1487, 0.554], ["Ga", 0.0701, 0.2358, 0.9726], ["O", 0.5358, 0.99, 0.9541], ["O", 0.9, 0.9933, 0.2099], ["Ga", 0.1217, 0.4019, 0.1569], ["O", 0.8384, 0.9837, 0.6938], ["Ga", 0.9802, 0.5696, 0.8788], ["Al", 0.5139, 0.4871, 0.6799], ["O", 0.4946, 0.8912, 0.1451], ["O", 0.4082, 0.7009, 0.516], ["O", 0.5336, 0.707, 0.2888], ["O", 0.8735, 0.3948, 0.5007], ["Ga", 0.8017, 0.7656, 0.9136], ["Ga", 0.8049, 0.1568, 0.7143], ["O", 0.718, 0.8645, 0.2797], ["O", 0.6688, 0.8401, 0.5539], ["O", 0.299, 0.8559, 0.9187], ["O", 0.9554, 0.6013, 0.5507], ["O", 0.0807, 0.341, 0.5819], ["O", 0.6891, 0.8242, 0.8094], ["O", 0.8822, 0.4677, 0.7727], ["Al", 0.82, 0.8708, 0.1477], ["Ga", 0.0155, 0.3309, 0.4308], ["O", 0.1185, 0.0569, 0.5899], ["O", 0.3396, 0.3933, 0.4306], ["O", 0.9637, 0.1561, 0.6926], ["O", 0.6691, 0.3103, 0.3686], ["O", 0.7458, 0.2003, 0.1283], ["O", 0.9353, 0.7712, 0.1959], ["Ga", 0.4895, 0.84, 0.558], ["O", 0.0971, 0.0412, 0.2873], ["Ga", 0.3424, 0.3546, 0.5831], ["Ga", 0.8632, 0.5453, 0.4303], ["Ga", 0.7902, 0.2569, 0.4549], ["O", 0.5959, 0.0339, 0.6947], ["Ga", 0.9897, 0.4689, 0.6501], ["O", 0.5993, 0.6075, 0.6723], ["O", 0.1012, 0.5141, 0.7664], ["Al", 0.7289, 0.4317, 0.8025], ["O", 0.4905, 0.1918, 0.4786], ["O", 0.4802, 0.2225, 0.0311], ["O", 0.3164, 0.048, 0.8263], ["O", 0.5091, 0.915, 0.4088], ["O", 0.3243, 0.6766, 0.0654], ["O", 0.049, 0.9451, 0.8211], ["O", 0.1097, 0.0676, 0.0162], ["Ga", 0.4611, 0.0681, 0.3857], ["O", 0.9269, 0.2096, 0.3725], ["Al", 0.2525, 0.7082, 0.9173], ["Ga", 0.2111, 0.443, 0.8675], ["Ga", 0.9553, 0.6143, 0.1722], ["Ga", 0.2221, 0.5029, 0.396], ["O", 0.7115, 0.5972, 0.8859], ["O", 0.7507, 0.3752, 0.9523], ["O", 0.4713, 0.4439, 0.0271], ["Al", 0.748, 0.5197, 0.0182], ["Ga", 0.2902, 0.6466, 0.6228], ["O", 0.2686, 0.3523, 0.1437], ["Al", 0.9957, 0.9899, 0.6741], ["O", 0.3055, 0.028, 0.3648], ["O", 0.1128, 0.5746, 0.1668], ["Al", 0.0554, 0.7874, 0.7933], ["O", 0.3465, 0.9334, 0.5945], ["O", 0.3054, 0.6102, 0.3072], ["O", 0.1413, 0.8433, 0.4256], ["Al", 0.5745, 0.0848, 0.8387], ["Ga", 0.478, 0.059, 0.0958], ["O", 0.4913, 0.318, 0.2521], ["Al", 0.7024, 0.9176, 0.6835], ["O", 0.5456, 0.0913, 0.2439], ["O", 0.872, 0.9002, 0.9944], ["Ga", 0.5874, 0.2089, 0.622], ["O", 0.7189, 0.3019, 0.707], ["O", 0.1781, 0.8453, 0.1985], ["Ga", 0.5615, 0.8336, 0.0104], ["O", 0.175, 0.6056, 0.516], ["Ga", 0.7649, 0.8052, 0.4262], ["O", 0.149, 0.2205, 0.8212], ["O", 0.0335, 0.8331, 0.6446], ["O", 0.5105, 0.7005, 0.9311], ["Ga", 0.6313, 0.2347, 0.2276], ["O", 0.917, 0.7123, 0.8143], ["O", 0.5175, 0.365, 0.5817], ["Ga", 0.9749, 0.1353, 0.2303], ["Al", 0.5646, 0.857, 0.2759], ["O", 0.2762, 0.2266, 0.6432], ["O", 0.5334, 0.5093, 0.3865], ["O", 0.2365, 0.7486, 0.7388], ["Ga", 0.6446, 0.5815, 0.288], ["O", 0.3321, 0.336, 0.8644], ["O", 0.1147, 0.4033, 0.3326], ["O", 0.315, 0.5687, 0.8814], ["O", 0.4868, 0.2066, 0.7907], ["O", 0.3569, 0.5005, 0.6611], ["Ga", 0.021, 0.8853, 0.2959]]}, "structure_after_r2scan": {"lattice_angstrom": [[11.567, 0.262, 0.527], [0.262, 11.124, -0.02], [0.527, -0.02, 11.578]], "sites_fractional": [["O", 0.914, 0.5595, 0.0153], ["O", 0.5179, 0.4512, 0.8514], ["O", 0.1026, 0.394, 0.0155], ["O", 0.7115, 0.1552, 0.8492], ["Al", 0.4354, 0.5667, 0.9603], ["O", 0.6928, 0.5111, 0.1512], ["Al", 0.4551, 0.3259, 0.9228], ["O", 0.764, 0.6328, 0.3841], ["Al", 0.7729, 0.2366, 0.9626], ["O", 0.7027, 0.7923, 0.0474], ["O", 0.9286, 0.8253, 0.4017], ["O", 0.3022, 0.0278, 0.1176], ["Ga", 0.3429, 0.8944, 0.7546], ["O", 0.4812, 0.7946, 0.7059], ["Al", 0.4374, 0.6151, 0.3864], ["O", 0.9173, 0.1802, 0.9543], ["Al", 0.5909, 0.7088, 0.7736], ["Al", 0.2962, 0.2069, 0.8001], ["Al", 0.2263, 0.9705, 0.2463], ["Al", 0.1005, 0.2107, 0.6817], ["Ga", 0.2454, 0.6713, 0.2008], ["Ga", 0.9693, 0.0191, 0.9468], ["Ga", 0.0385, 0.7677, 0.5049], ["Ga", 0.2239, 0.9615, 0.5143], ["O", 0.1129, 0.7633, 0.9382], ["Al", 0.3973, 0.3324, 0.148], ["Ga", 0.2451, 0.9957, 0.9734], ["O", 0.0209, 0.2531, 0.1576], ["Al", 0.5091, 0.3375, 0.4204], ["O", 0.9373, 0.502, 0.2465], ["O", 0.7252, 0.1746, 0.5656], ["Ga", 0.0606, 0.2366, 0.9868], ["O", 0.538, 0.989, 0.9529], ["O", 0.8912, 0.9968, 0.1989], ["Ga", 0.0893, 0.4017, 0.1858], ["O", 0.8365, 0.9843, 0.6588], ["Ga", 0.9579, 0.5766, 0.8594], ["Al", 0.5541, 0.4468, 0.696], ["O", 0.4861, 0.879, 0.1474], ["O", 0.4041, 0.7008, 0.5121], ["O", 0.5384, 0.689, 0.2906], ["O", 0.8637, 0.3999, 0.4771], ["Ga", 0.7958, 0.7853, 0.8995], ["Ga", 0.7904, 0.208, 0.7055], ["O", 0.7139, 0.8589, 0.2677], ["O", 0.6693, 0.8409, 0.537], ["O", 0.3276, 0.8563, 0.919], ["O", 0.9942, 0.6061, 0.5093], ["O", 0.0708, 0.3381, 0.5909], ["O", 0.6913, 0.8248, 0.7863], ["O", 0.9027, 0.5029, 0.7302], ["Al", 0.809, 0.8786, 0.1315], ["Ga", 0.0071, 0.3084, 0.4566], ["O", 0.1169, 0.0677, 0.5961], ["O", 0.3513, 0.3741, 0.4498], ["O", 0.9462, 0.1713, 0.6988], ["O", 0.665, 0.2892, 0.3547], ["O", 0.7106, 0.2017, 0.0957], ["O", 0.9275, 0.7737, 0.1672], ["Ga", 0.488, 0.8371, 0.5455], ["O", 0.084, 0.0217, 0.2873], ["Ga", 0.3146, 0.3988, 0.6054], ["Ga", 0.9015, 0.5416, 0.4007], ["Ga", 0.7805, 0.2658, 0.4447], ["O", 0.5876, 0.032, 0.6922], ["Ga", 0.0475, 0.5024, 0.636], ["O", 0.6423, 0.5769, 0.701], ["O", 0.1019, 0.5184, 0.7955], ["Al", 0.7541, 0.4863, 0.7824], ["O", 0.4923, 0.1688, 0.4667], ["O", 0.4492, 0.2159, 0.046], ["O", 0.3051, 0.0509, 0.8277], ["O", 0.504, 0.9036, 0.3973], ["O", 0.3434, 0.6778, 0.0703], ["O", 0.0404, 0.9659, 0.8095], ["O", 0.1007, 0.0609, 0.0188], ["Ga", 0.4464, 0.057, 0.3737], ["O", 0.9246, 0.1903, 0.391], ["Al", 0.2547, 0.7239, 0.9543], ["Ga", 0.2002, 0.4584, 0.9001], ["Ga", 0.9785, 0.6205, 0.1394], ["Ga", 0.252, 0.4298, 0.3499], ["O", 0.7481, 0.6107, 0.8915], ["O", 0.77, 0.3906, 0.9269], ["O", 0.4365, 0.4401, 0.0484], ["Al", 0.7653, 0.5192, 0.0178], ["Ga", 0.3071, 0.6464, 0.6408], ["O", 0.255, 0.3557, 0.2051], ["Al", 0.9831, 0.0013, 0.6718], ["O", 0.2935, 0.0253, 0.3672], ["O", 0.1306, 0.5758, 0.1588], ["Al", 0.0748, 0.8062, 0.7939], ["O", 0.3574, 0.9473, 0.5961], ["O", 0.3088, 0.5846, 0.3198], ["O", 0.1749, 0.8277, 0.4462], ["Al", 0.5753, 0.0892, 0.8383], ["Ga", 0.4635, 0.0516, 0.096], ["O", 0.4814, 0.3173, 0.2632], ["Al", 0.7076, 0.9209, 0.6613], ["O", 0.5331, 0.0827, 0.2328], ["O", 0.8522, 0.9219, 0.9832], ["Ga", 0.5629, 0.1746, 0.6032], ["O", 0.7077, 0.359, 0.7113], ["O", 0.174, 0.8246, 0.2121], ["Ga", 0.5513, 0.8244, 0.0066], ["O", 0.2058, 0.535, 0.5852], ["Ga", 0.7693, 0.8004, 0.4049], ["O", 0.1325, 0.2226, 0.8304], ["O", 0.0303, 0.8402, 0.644], ["O", 0.5223, 0.6936, 0.9171], ["Ga", 0.6169, 0.2261, 0.2194], ["O", 0.9368, 0.7351, 0.824], ["O", 0.5277, 0.339, 0.5851], ["Ga", 0.9702, 0.1275, 0.2415], ["Al", 0.5637, 0.84, 0.265], ["O", 0.271, 0.2524, 0.6586], ["O", 0.5428, 0.4962, 0.3986], ["O", 0.233, 0.772, 0.7275], ["Ga", 0.6556, 0.5633, 0.2939], ["O", 0.3081, 0.3331, 0.8897], ["O", 0.0973, 0.4004, 0.3597], ["O", 0.3015, 0.5828, 0.8896], ["O", 0.476, 0.2081, 0.8082], ["O", 0.4046, 0.5124, 0.6692], ["Ga", 0.0067, 0.8787, 0.2589]]}, "run_times": ["r²SCAN and HSE06 on the channel's crystal in our DFT code (8 atoms): 8 s on 16 vCPUs (Intel Xeon).", "melt, quench and vibrations of the glass with PET-MAD, 6 runs (125 atoms): 1,431 to 3,516 s each on 4 vCPUs (AMD EPYC, Intel Xeon).", "r²SCAN relaxation of the glass in our DFT code, 6 runs (125 atoms): 185 to 654 s each on 16 vCPUs (AMD EPYC, Intel Xeon).", "levels of the glass in our DFT code, once with HSE06 and twice with dielectric-dependent PBE0, 6 runs (125 atoms): 289 to 630 s each on 16 vCPUs (AMD EPYC, Intel Xeon).", "melt and quench of the insulator on the channel with PET-MAD, 10 runs (295 atoms): 761 to 2,225 s each on 16 vCPUs (AMD EPYC, Intel Xeon).", "r²SCAN relaxation of the stack in our DFT code, 10 runs (391 atoms): 231 to 528 s each on 16 vCPUs (Intel Xeon)."]}